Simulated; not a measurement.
{"formula": "Sm3NpN4", "space_group": "P2/c", "property": "Bader charges", "method": {"name": "r²SCAN, with Bader's analysis of the density", "program": "our DFT code", "known_error": "In our tests on ten compounds of lanthanides with 4f in the core, our DFT code's charge on the lanthanide was 0.03 to 0.08 e higher than VASP's, and no other element's differed by more."}, "notes": ["A Bader charge is not an oxidation state: in a salt it's usually smaller, and in an alloy it also counts how the atoms share the space.", "Our own script averages the atoms' charges, and gives any maximum of the density on a bond between two like atoms of a non-metal or metalloid to those atoms.", "Electrons between the atoms, as in an electride, count as an atom's unless the density has a maximum there.", "The values leave out spin–orbit coupling.", "The remaining notes are on the crystal's structure and ground state.", "Sm is calculated as trivalent, with its 4f electrons held in the core, so their moment and levels are left out. Its PAW file is pslibrary's, regenerated with an added f projector that was set by agreement with VASP.", "A partly filled 5f shell has several states in r²SCAN, and a calculation can end in one that is up to 0.1 eV per atom above the lowest, with another gap and another ranking of the magnetic orders. In our tests, r²SCAN's volumes for metals with moments on uranium, plutonium or americium ran from 6% too small to 15% too large.", "The ground state's moments on neptunium are the spins alone, without the orbital moments that spin–orbit coupling brings. The real moments on neptunium, and their order, may be quite different, and in many such metals they vanish.", "Spin–orbit coupling, which is left out, splits the 5f bands of neptunium, and DFT can miss strong correlation in them, so the real states at the Fermi level may be quite different.", "r²SCAN can give a metal moments that are too large, or that the real one lacks, and can choose the wrong order."], "structure": {"cell": {"a": 6.141, "b": 7.094, "c": 6.142, "beta": 109.49}, "sites": [["Sm", "2e", 0, 0.1257, 0.25], ["Sm", "2e", 0, 0.6233, 0.25], ["Sm", "2f", 0.5, 0.3762, 0.25], ["Np", "2f", 0.5, 0.8731, 0.25], ["N", "4g", 0.2557, 0.3661, 0.5091], ["N", "4g", 0.2642, 0.1182, 0.9977]], "relaxed_in": "r²SCAN", "starting_structure": "a guess, made by putting other elements into a known structure and scaling its cell"}, "values": {"mean_charges_e": {"Sm": 1.76, "Np": 1.99, "N": -1.82}, "mean_basin_volumes_Å3": {"Sm": 16.4, "Np": 17.5, "N": 14.8}}, "ground_state": {"method": "r²SCAN", "program": "our DFT code", "energy_above_hull_meV_per_atom": 0, "magnetic_order_without_4f_moments": "antiferromagnetic"}, "run_times": {"this_property": ["Our DFT code, r²SCAN single point with Bader charges (32 atoms, 192 k-points, spin-polarised): 12 min on 16 vCPUs (Intel Xeon)."]}}